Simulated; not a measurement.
{"formula": "KAu2", "space_group": "P6_3/mmc", "property": "plasma frequency and Fermi velocity", "method": {"name": "r²SCAN", "program": "The DFT code and BoltzTraP2 26.3.1", "known_error": "In our tests on 28 metals, its plasma frequencies missed the measured ones by 13% in the median and were mostly too high, most of all in the magnets Fe and FeSn, at 1.7 and 2.6 times the measured."}, "notes": ["BoltzTraP2 interpolated the bands from 180 irreducible k-points. The sums over the Fermi surface are at 300 K, without spin–orbit coupling. The plasma frequency is Drude's, unscreened. All electrons are taken to have one mean free path λ, which isn't calculated. Correlations that make electrons heavier are left out."], "values": {"plasma_frequency_eV": 4.87, "rms_fermi_velocity_1e5_m_per_s": 9.62, "resistivity_times_mean_free_path_1e-16_ohm_m2": 20.3, "lowest_plasma_frequency_eV": 4.84, "highest_plasma_frequency_eV": 4.93, "resistivity_times_mean_free_path_along_best_axis_1e-16_ohm_m2": 20.0, "resistivity_times_mean_free_path_along_worst_axis_1e-16_ohm_m2": 20.9}, "structure": {"cell": {"a": 5.659, "c": 9.852}, "sites": [["K", "4f", "1/3", "2/3", 0.0605], ["Au", "2a", 0, 0, 0], ["Au", "6h", 0.833, 0.666, 0.25]], "relaxed_in": "r²SCAN", "starting_structure": "a measured one from the Crystallography Open Database"}, "ground_state": {"method": "r²SCAN", "program": "dft", "energy_above_hull_meV_per_atom": 0, "magnetic_order": "none"}, "notes_on_the_results": {"notes": ["The plasma frequency is 4.84 eV in the ab plane and 4.93 along c, with a root mean square of 4.87. On their own k-mesh, these sums have 0.22 states per eV and atom at the Fermi level.", "The resistivity times λ is 20.0 × 10⁻¹⁶ Ω m² in the ab plane and 20.9 along c, with a harmonic mean of 20.3."]}, "run_times": {"this_property": ["r²SCAN single point with band energies (12 atoms, 196 k-points, bands at 30 k-points): 18 s on 4 vCPUs (AMD EPYC).", "r²SCAN single point with band energies, 4 runs (12 atoms, 196 k-points): from 12 s (bands at 76 k-points) to 21 s (bands at 320 k-points) on 16 vCPUs (AMD EPYC), summing to 69 s.", "BoltzTraP2, band interpolation and Boltzmann transport, 3 runs (12 atoms, 4 bands): from 10 s (180 irreducible k-points) to 14 s (76 irreducible k-points) on 4 vCPUs (AMD EPYC), summing to 36 s.", "Together these used 22 vCPU-minutes."]}}